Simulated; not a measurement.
{"formula": "Pd4S", "space_group": "P-42_1c", "property": "optical response and colour of a metal", "method": {"name": "r²SCAN", "program": "dft", "known_error": "In our tests on 21 metals, its reflectance near 633 nm missed the measured one by 4 percentage points in the median, but by 19 to 28 in copper, TiN and AuAl₂, and in an earlier test by 38 in VN."}, "notes": ["The spectrum is that of independent particles, without local fields or spin–orbit coupling. The free electrons' damping isn't calculated, but taken as 0.1 eV. The transitions between bands are smeared by 0.1 eV, and their lifetimes, which would smooth peaks and dips, are left out.", "A reflectance is a flat surface's at normal incidence, and the colour is that of its mirror reflection in daylight. They and ε are means over polarisations. The film is free-standing and has that mean ε, and the sunlight is AM1.5G. The sphere is far smaller than the wavelength, and a value for a range is a mean over photon energy.", "The lowest plasmon is taken as the first energy at which ε₁ rises through zero with an ε₂ under 2, or under 5 if that zero is sharp."], "structure": {"cell": {"a": 5.151, "c": 5.616}, "sites": [["Pd", "8e", 0.1485, 0.2678, 0.3422], ["S", "2a", 0, 0, 0]], "relaxed_in": "r²SCAN", "starting_structure": "a calculated one from the Materials Project"}, "values": {"unscreened_plasma_energy_of_free_electrons_eV": 2.65, "least_unscreened_plasma_energy_over_polarisations_eV": 2.09, "polarisation_of_plasmon_and_onset": "across c", "lowest_plasmon_eV": null, "interband_onset_eV": null, "reflectance_percent": {"450 nm": 46, "550 nm": 44, "633 nm": 50, "650 nm": 51}, "permittivity_at_633_nm": {"ε1": -0.16, "ε2": 15}, "interband_ε2": {"0.5 eV": 73, "0.75 eV": 47, "1 eV": 39, "1.25 eV": 28, "1.5 eV": 21, "2 eV": 15, "3 eV": 13, "5 eV": 7.3}, "plasmonic_quality_−ε1/ε2_at_633_nm": 0.01, "colour_CIELAB": {"L*": 73, "a*": 5, "b*": 0, "C*": 5}, "sunlight_absorbed_by_an_opaque_piece_percent": 45, "daylight_through_a_10_nm_film_percent": 32, "width_of_hyperbolic_range_eV": 0.0, "absorption_of_a_small_sphere_in_water_um2_per_um3": {"400 to 700 nm": 16, "700 to 1350 nm": 6.0}, "mean_interband_ε2_from_800_to_2500_nm": 40}, "ground_state": {"method": "r²SCAN", "program": "dft", "energy_above_hull_meV_per_atom": 0, "magnetic_order": "none"}, "notes_on_the_results": {"notes": ["The free electrons' plasma energy is 2.65 eV (2.9 across c and 2.1 along c). The plasmon is given for light polarised across c, where the crystal conducts best. That polarisation's ε₁ first rises through zero at 2.06 eV, but with an ε₂ of 13 that is too damped to count as a plasmon. That polarisation has no plasmon up to 24 eV.", "For light polarised across c, the ε₂ of the transitions between bands is already over 1 at 0.3 eV, the lowest energy that is looked at, so no onset is given.", "At 633 nm, by axis, ε is −1.1 + 14i across c and 1.8 + 19i along c. Depending on the polarisation, it reflects 49% across c and 51% along c, a contrast of 2 points.", "The absorption of a small sphere of it in water has no strong, clear peak between 0.5 and 5 eV, but rises to 71 μm² per μm³ by 5 eV. The sphere's plasmon needs ε₁ near −3.5 and a small ε₂.", "From 0.3 eV, the lowest energy that is looked at, to 1.16 eV, ε₁ is negative for one polarisation and positive for another, and that is the widest of several such stretches. But to count as hyperbolic it has to be larger in size than ε₂ in both, and no such range is 0.05 eV wide. Within that stretch it comes nearest at 0.68 eV, where ε is −21 + 59i across c and 21 + 50i along c."]}, "run_times": {"this_property": ["r²SCAN single point with independent-particle optics (10 atoms, 392 k-points, 86 empty bands): 77 min on 4 vCPUs (Intel Xeon)."]}}